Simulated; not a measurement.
{"formula": "MgAlIO6", "space_group": "P-31c", "property": "orbital make-up of the electronic states", "method": {"name": "r²SCAN, with Löwdin's projections of the states", "program": "our DFT code", "known_error": "In our tests on 61 crystals, our DFT code and VASP agreed within 0.05 eV on a centre and 1 point on a share nine times in ten, but another choice of orbitals often changes a share by 10 to 60% of itself, and typically moves a centre by 0.1 eV, or by 0.3 for an early metal's d and 0.7 for a metal's p."}, "notes": ["Our DFT code projects the states on free atoms' orbitals, made orthogonal by Löwdin's method, and our own script averages over energy, so counts and shares are approximate.", "A shell's centre is the mean energy of the middle 80% of its filled states, over all its element's atoms, and its marks are the means around their 10% and 90% points. Its count includes its share of the bonds, so a formally empty shell has one too.", "What a shell has below the lowest energy that is counted, as in the 2s bands of N, O and F, is left out, so its count can be short.", "Energies are from the valence-band top, and states are counted down to −12 eV. A shell may have gaps between its marks, so its centre is a mean and needn't be a level. Weight in a distant band can pull a mark far out, and the centre too.", "The shares of the highest filled and the lowest empty state are means over any states that are degenerate with them. Those within 0.3 eV can differ, since a flatter band nearby can outweigh that state.", "These states are calculated without spin–orbit coupling, which would split I 5p.", "The remaining notes are on the crystal's structure and ground state.", "The gap in r²SCAN is typically 20 to 30% too narrow, by our tests."], "caution": "Some of these results are doubtful; see the notes after them.", "values": {"filled_shells": {"Al 3p": {"electrons_per_atom": 0.7, "centre_eV": -3.98, "lower_mark_eV": -6.8, "upper_mark_eV": -2.0}, "I 5p": {"electrons_per_atom": 1.4, "centre_eV": -6.12, "lower_mark_eV": -6.5, "upper_mark_eV": -4.7}, "O 2p": {"electrons_per_atom": 5.1, "centre_eV": -2.42, "lower_mark_eV": -5.9, "upper_mark_eV": -0.4}}, "shares_within_0.3_eV_of_the_valence_band_top_percent": {"O 2p": 98, "the rest": 2}, "shares_within_0.3_eV_of_the_conduction_band_bottom_percent": {"O 2p": 46, "the rest": 54}, "shares_of_the_highest_filled_state_percent": {"O 2p": 99, "the rest": 1}, "shares_of_the_lowest_empty_state_percent": {"O 2p": 41, "the rest": 59}}, "structure": {"cell": {"a": 4.92, "c": 9.071}, "sites": [["Mg", "2b", 0, 0, 0], ["Al", "2c", "1/3", "2/3", 0.25], ["I", "2d", "2/3", "1/3", 0.25], ["O", "12i", 0.0036, 0.3598, 0.6364]], "relaxed_in": "r²SCAN", "starting_structure": "a calculated one from the Alexandria database"}, "ground_state": {"method": "r²SCAN", "program": "our DFT code", "energy_above_hull_meV_per_atom": 0, "magnetic_order": "none"}, "notes_on_the_results": {"notes": ["The rest of the states lies in shells that aren't named, such as most elements' outer s, or in no orbital, as between the atoms. At the conduction-band bottom it is so large that the named shells are a poor description. Most metals' empty p shells aren't projected on, so their neighbours' counts and shares take in part of that weight."]}, "run_times": {"this_property": ["Our DFT code, r²SCAN single point with density of states (18 atoms, 108 k-points, 1,014-point k-mesh for the density of states): 18 s on 16 vCPUs (Intel Xeon)."]}}